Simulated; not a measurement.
{"formula": "Ca6EuO(PO4)4", "space_group": "R-3m", "property": "refractive index and optical absorption", "method": {"name": "r²SCAN by independent particles, moved to HSE06's gap, without excitons, local fields, phonons or spin–orbit coupling", "program": "dft", "known_error": "We have no test on magnets, and in our tests on 54 other crystals with direct gaps over 1.2 eV, it missed the refractive index measured below the gap by 3% on average."}, "notes": ["The onsets share the error of HSE06's gap. In our tests on three rock-salt chalcogenides of divalent europium, HSE06's gap was 1 to 1.5 eV narrower than the measured one, and we have no test on its other compounds.", "The remaining notes are on the crystal's structure and ground state.", "r²SCAN can make the volume of a compound of divalent Eu 5% too small.", "r²SCAN puts europium's filled 4f states too high, so the real gap may be much wider than r²SCAN's.", "r²SCAN can choose the wrong magnetic order, or give one to a crystal that really has none."], "caution": "Some of these results are doubtful; see the notes after them.", "values": {"refractive_index_at_long_wavelengths": 1.65, "electronic_permittivity": 2.72, "refractive_index_at_589_nm": 1.66, "birefringence_at_long_wavelengths": 0.004, "birefringence_at_589_nm": 0.004, "abbe_number": 71, "onset_of_direct_absorption_at_1_per_μm_eV": 4.66, "onset_above_band_gap_eV": 0.76, "onset_of_direct_absorption_at_10_per_μm_eV": 9.23, "direct_absorption_at_589_nm_per_μm": 0, "efficiency_of_an_ideal_solar_cell_0.5_μm_thick_by_direct_absorption_percent": 0.0}, "structure": {"cell": {"a": 7.045, "c": 24.989}, "sites": [["Ca", "18h", 0.1556, 0.8444, 0.4358], ["Eu", "3a", 0, 0, 0], ["P", "6c", 0, 0, 0.1321], ["P", "6c", 0, 0, 0.3178], ["O", "3b", 0, 0, 0.5], ["O", "6c", 0, 0, 0.1941], ["O", "6c", 0, 0, 0.3799], ["O", "18h", 0.1186, 0.8814, 0.7039], ["O", "18h", 0.1191, 0.8809, 0.1131]], "relaxed_in": "r²SCAN", "starting_structure": "a guess, made by putting other elements into another crystal's structure, and relaxing or resizing it with learned potentials"}, "ground_state": {"method": "r²SCAN", "program": "dft", "energy_above_hull_meV_per_atom": 5, "magnetic_order": "ferromagnetic", "kind_of_order_is_decided_in_this_method": false}, "notes_on_the_results": {"notes": ["Every transition is moved up by 2.34 eV, which makes the least direct gap 3.94 eV, as in HSE06. The band gap in HSE06 is 3.90 eV, and without phonons nothing is absorbed between the two.", "The transition across r²SCAN's least direct gap, at Γ, is forbidden or nearly so: its Kane energy 2|p|²/m is under 0.01 eV. No transition at that point up to 3.0 eV higher has a mean Kane energy of 1 eV.", "Direct absorption that is under 1 per μm, but can still matter in a thick piece, begins at the least direct gap of 3.94 eV.", "Some polarisation reaches 1 per μm at 4.57 eV, and at 4.76 eV all of them do, a spread of 0.19 eV. By axis, it is first reached at 4.76 eV across c and 4.57 eV along c.", "Up to 11 eV, the mean ε₂, smoothed by 0.1 eV, has a peak of 0.31 at 5.5 eV.", "The shift exceeds the gap that it corrects, so the strength of the absorption near the edge is uncertain. Where that absorption is strong, the index is uncertain too, even at long wavelengths. In a magnet one shift for all transitions is crude, and those within an ion's own shell, which colour many such crystals, are missing. r²SCAN misplaces the f levels of Eu, so the transitions from or to them are unreliable.", "The remaining notes are on the crystal's structure and ground state.", "The magnetic order is undecided, since the lowest states are too close to rank with confidence. The spins lie 7.0 Å or more apart and hardly couple, so they would be paramagnetic at all but the lowest temperatures.", "The gap depends on the order: in r²SCAN and on the same k-points, another state, with opposed spins and no net moment, has a gap that is 0.06 eV wider."]}, "run_times": {"this_property": ["HSE06 single point with band energies (28 atoms, 25 k-points, bands at 4 k-points, spin-polarised): 1.9 min on 16 vCPUs (Intel Xeon).", "r²SCAN single point with independent-particle optics (28 atoms, 128 k-points, 224 bands, k·p interpolation between the k-points, spin-polarised): 44 s on 16 vCPUs (AMD EPYC).", "r²SCAN single point with independent-particle optics (28 atoms, 128 k-points, 1 k-point for the optics, 81 empty bands, spin-polarised): 53 s on 16 vCPUs (Intel Xeon).", "Together these used 56 vCPU-minutes."]}}